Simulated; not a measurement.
{"formula": "SnS", "space_group": "Pnma", "property": "point defect", "of": {"defect": "P on S's site"}, "method": {"name": "r²SCAN+rVV10 supercell at one k-point, searched from several starting structures in PBEsol, corrected for its size, and set against HSE06's band edges", "program": "VASP 6.6.1, with our DFT code for the band edges and the permittivity, and pydefect 0.10.1 for the correction", "known_error": "Twenty-four acceptors' levels were 0.26 eV from measured ones on average, and mostly too deep; formation energies were 0.5 eV off for Schottky and Frenkel pairs, nearly all in halides, and a like calculation of neutral oxygen vacancies was 0.8 eV off."}, "notes": ["Charges from +1 to −1 were calculated, in a supercell of 48 atoms whose images lie 9.7 Å apart. There, at one mean-value k-point, away from Γ, VASP relaxed seven defect structures with PBEsol, and then, with r²SCAN+rVV10, the best at each charge that the defect held. A relaxation stops, often at its first step in the second functional, once it is predicted to gain under 4 meV more in the first or 8 meV in the second, and that gain is counted. One that runs out of steps may have up to 50 meV left. The size correction (after Kumagai and Oba) uses a static permittivity of 23 to 33 by axis.", "Only the nearest neighbours are listed, so longer bonds may be left out."], "caution": "Some of these results are doubtful; see the notes after them.", "structure": {"cell": {"a": 11.176, "b": 3.956, "c": 4.444}, "sites": [["Sn", "4c", 0.1186, 0.25, 0.1289], ["S", "4c", 0.3501, 0.25, 0.0154]], "relaxed_in": "r²SCAN+rVV10", "starting_structure": "a measured one from the Crystallography Open Database"}, "values": {"host_band_gap_eV": 1.18, "stable_charges": [0, -1], "transition_levels": [{"charges": "0/-1", "above_valence_band_eV": 0.01, "below_conduction_band_eV": 1.17, "kind": "shallow acceptor"}], "formation_energy_with_fermi_level_at_valence_band_top_eV": {"0": 0.88, "-1": 0.89}, "formation_energy_with_fermi_level_in_mid_gap_eV": 0.3, "growth_for_these_energies": {"favours_the_defect": "most", "chemical_potentials_from_elements_at_0_K_eV": {"P": -0.07, "S": -0.98}, "in_equilibrium_with": ["solid SnP from our own calculations"]}}, "ground_state": {"method": "r²SCAN+rVV10", "program": "our DFT code", "energy_above_hull_meV_per_atom": 0, "magnetic_order": "none"}, "notes_on_the_results": {"notes": ["Aligned by the mean electrostatic potential, HSE06's valence-band top lies 0.15 eV below r²SCAN+rVV10's, and its conduction-band bottom 0.05 eV above r²SCAN+rVV10's, whose gap is 0.98 eV with the supercell's settings. These values leave out spin–orbit coupling, which narrows the ground state's gap by 0.02 eV. Unless it is said below, a deep level stays put while those edges move, so its depth changes by that edge's shift.", "The level (0/−1) is shallow: no deeper state of its hole was found by a search that began in PBEsol, and a hydrogen-like model with a calculated band mass of 0.48 free-electron masses binds it by under 0.01 eV.", "At a charge of −1, it has 5 Sn at 2.63 to 3.14 Å, where S had 3 Sn at 2.64 Å.", "At a charge of +1 at least one starting structure didn't settle, or rearranged the whole cell, and is left out.", "These numbers aren't settled, and are only for information. With the Fermi level at the valence-band top, the formation energy came out at 1.29 eV at a charge of +1.", "With the Fermi level less than 0.29 eV below the conduction-band bottom its energy is below zero, so it would form until it had pushed the Fermi level back.", "The remaining notes are on the crystal's structure and ground state.", "At its size, the gap in r²SCAN+rVV10 is typically 20 to 40% too narrow, by our tests, and can be under half the real one."]}, "run_times": {"this_property": ["Our DFT code, r²SCAN single point, 2 runs (8 atoms): 4 s (50 k-points) and 9 s (210 k-points) on 4 vCPUs (Intel Xeon 6975P-C).", "Our DFT code, r²SCAN single point with band energies, 5 runs (8 atoms): from 5 s (50 k-points, bands at 6 k-points) to 11 s (50 k-points, bands at 35 k-points) on 4 vCPUs, summing to 38 s.", "Our DFT code, HSE06 single point with band energies (8 atoms, 72 k-points, bands at 8 k-points): 2.0 min on 16 vCPUs (AMD EPYC).", "Our DFT code, r²SCAN DFPT Γ-point phonons, permittivity and Born charges with their ground state (8 atoms, 120 k-points, 360-point k-mesh for the density and further k-points of its own for the field's response): 6.5 min on 4 vCPUs (Intel Xeon Platinum 8488C).", "pydefect, finite-size charge corrections, 6 runs: 2 to 3 s each on 4 vCPUs (AMD EPYC), summing to 15 s.", "Its runs, timed or not, include those on the perfect crystal, and any on an element, but not those behind its hull of competing phases."]}}